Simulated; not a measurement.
{"formula": "LiEuMo2O8", "space_group": "P2/c", "property": "magnetic ground state among collinear orders", "method": {"name": "r²SCAN", "program": "dft", "known_error": "On compounds whose moments are Eu's in our tests, it told rightly whether a magnet has a net moment or is an antiferromagnet in 40 of 65, gave a net moment to 25 of the 51 antiferromagnets, and gave moments to all 6 that have no magnetic order. Its competing phases and elements may have used any of our builds. Put on one zero, their energies agreed within 0.13 meV per atom in nine of ten, but about one magnetic run in fifty ended in another state."}, "notes": ["The moments are spins alone, and a site's is that within a sphere whose radius is about 0.4 of its atom's shortest bond.", "A label such as O1 counts that element's sites, in the structure's order.", "r²SCAN puts Eu's filled 4f levels too high, which narrows the gap of a compound of divalent Eu or closes it, and its volume can be 5% too small. It also binds trivalent Eu too weakly, by about 0.6 eV for each Eu atom beyond its usual error, in our test against measurement.", "Beside the open 4f shell of trivalent Ce, Eu or Yb, the gap in r²SCAN usually opens at the 4f levels, and was 4 to 8 times too narrow in our tests on five oxides."], "caution": "Some of these results are doubtful; see the notes after them.", "values": {"magnetic_order": "ferromagnetic", "kind_of_order_is_decided_in_this_method": false, "net_moment_μB_per_formula_unit": 6.0, "magnetisation_T": 0.47, "site_moments_μB": {"Eu": 5.92, "O1": -0.03}, "list_of_orders_from_another_structure_or_filling": [{"order": "spins opposed in none of the Eu–Eu pairs at 4.93 Å, half at 5.96 Å and all at 6.04 Å", "energy_meV_per_magnetic_atom": -18.1}, {"order": "spins opposed in none of the Eu–Eu pairs at 4.93 Å, half at 5.96 Å and none at 6.04 Å", "energy_meV_per_magnetic_atom": -18.1}, {"order": "spins opposed in all of the Eu–Eu pairs at 4.93 Å, half at 5.96 Å and all at 6.04 Å", "energy_meV_per_magnetic_atom": -17.8}, {"order": "spins opposed in all of the Eu–Eu pairs at 4.93 Å, half at 5.96 Å and none at 6.04 Å", "energy_meV_per_magnetic_atom": -17.5}, {"order": "parallel spins", "energy_meV_per_magnetic_atom": 0}]}, "structure": {"cell": {"a": 4.972, "b": 5.957, "c": 10.949, "beta": 112.73}, "sites": [["Li", "2e", 0, 0.2717, 0.25], ["Eu", "2f", 0.5, 0.7952, 0.25], ["Mo", "4g", 0.2658, 0.3163, 0.0257], ["O", "4g", 0.1374, 0.3964, 0.5945], ["O", "4g", 0.213, 0.1302, 0.1391], ["O", "4g", 0.2944, 0.139, 0.9016], ["O", "4g", 0.3673, 0.4165, 0.3824]], "relaxed_in": "r²SCAN", "starting_structure": "a calculated one from the Materials Project"}, "ground_state": {"method": "r²SCAN", "program": "dft", "energy_above_hull_meV_per_atom": 20}, "notes_on_the_results": {"notes": ["By their coarse meshes of k-points, the list's energies can be several meV off.", "The runs in the list of orders had another structure, spin state or filling of the orbitals than the ground state, so their energies don't measure the coupling of its spins.", "The crystal's relaxation moved far from the starting structure.", "Its Eu has a moment of about 6 μB, which marks it as trivalent, or nearly so. The real trivalent ion has no moment in its ground state, since its orbital moment, which is left out here, cancels its spin. r²SCAN also puts its one empty majority-spin 4f level at or just above the Fermi level, which closes any real gap or makes it far too narrow.", "The magnetic order is undecided, since the lowest states are too close to rank with confidence. One of them has opposed spins and no net moment, and the values are for another.", "This is the lowest state found from 12 collinear starts. The list's distances and energies, per Eu, are from rougher runs with fewer k-points, on the structure to which parallel spins first relaxed. With the two compared states relaxed and with the full k-points, the best other state (spins opposed in none of the pairs at 4.93 Å, all at 5.96 Å and none at 6.04 Å) lies 0.3 meV per Eu higher. The gap depends on the order: in r²SCAN and on the same k-points, another state, with opposed spins and no net moment, has a gap that is 0.19 eV wider. The list leaves out further states, from +0.4 up.", "Parallel spins gain 44 meV per Eu by a distortion that changes the crystal's symmetry, to which an opposed order led, and the comparison allows for that. Much of that gain may come from another filling of the f orbitals, and not from the atoms' moves.", "A distortion to a lower symmetry strains the crystal by up to 1.5% and shifts atoms by up to 0.07 Å, which is averaged out in the structure that is given. Before that averaging, Eu has 8 O at 2.25 to 3.03 Å."]}}